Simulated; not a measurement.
{"formula": "LaInO3", "space_group": "Pnma", "property": "vacancy", "of": {"defect": "O vacancy", "site": ["O", "8d", 0.1984, 0.5598, 0.6961], "charge": 0}, "method": {"name": "r²SCAN supercell, relaxed in a fixed cell", "program": "dft", "known_error": "In 25 pure metals the vacancy's energy was 0.3 eV from the measured one on average and up to 1.1 eV off, and O's in twelve oxides 0.8 eV and up to 1.9; no alloy or metallic compound was checked, and of magnetic compounds only two oxides, whose O vacancies were 0.3 and 0.9 eV too high."}, "notes": ["It is in a supercell of 80 atoms that repeats every 11.5 Å.", "In the compound the chemical potential of O is at most its element's, and wherever it is lower, the vacancy costs less by as much.", "Only the neutral defect was calculated, though in a crystal with a gap a charged one may cost less.", "An element's sites are numbered in the order in which the structure lists them.", "The remaining notes are on the crystal's structure and ground state.", "The gap in r²SCAN is typically 20 to 30% too narrow, by our tests."], "caution": "The crystal's structure or ground state is in some doubt; see the notes after the results.", "values": {"formation_energy_with_its_atom_put_in_its_element_eV": 4.96, "the_same_with_no_atom_moved_eV": 5.33, "element_as": "O₂ molecules", "change_of_net_moment_muB": 0.0}, "structure": {"cell": {"a": 5.949, "b": 8.252, "c": 5.734}, "sites": [["La", "4c", 0.0533, 0.25, 0.4845], ["In", "4a", 0, 0, 0], ["O", "4c", 0.4552, 0.25, 0.6129], ["O", "8d", 0.1984, 0.5598, 0.6961]], "relaxed_in": "r²SCAN", "starting_structure": "a measured one from the Crystallography Open Database"}, "ground_state": {"method": "r²SCAN", "program": "dft", "energy_above_hull_meV_per_atom": 0, "magnetic_order": "none"}, "notes_on_the_results": {"notes": ["Of the sites that DFT relaxed, the cheapest is O2.", "Relaxing moves the nearest atoms: 2 In by 0.26 Å inwards on average; 1 La by 0.13 Å outwards.", "The crystal's gap in r²SCAN is 3.50 eV, and the vacancy leaves 2.0 electrons in it, about 1.6 eV above the valence band.", "A learned potential (PET-OMat) gave DFT its first guesses, and found no other low minimum by pushing the atoms around this vacancy. Also relaxed: O1, 0.09 eV higher (its largest move is In's 0.26 Å and its highest filled level lies about 1.6 eV above the valence band).", "The remaining notes are on the crystal's structure and ground state.", "Only estimates put some other structures of this formula higher, so one may still be lower. They rest partly on a stored DFT result in the DFT code's r²SCAN, and partly on structures that a learned potential relaxed, and DFT didn't."]}, "run_times": {"this_property": ["The learned potential PET-OMat, relaxations of a supercell with a vacancy (79 atoms, 2 defect positions): 36 s on 16 vCPUs (Intel Xeon).", "r²SCAN relaxation in a fixed cell, 3 runs (8 k-points): from 5.2 min to 11 min (both of those: 79 atoms, 8 steps) on 16 vCPUs, summing to 21 min.", "r²SCAN single point, 8 runs (79 atoms): from 33 s (16 k-points) to 2.7 min (8 k-points, spin-polarised) on 16 vCPUs, summing to 12 min.", "r²SCAN single point, 2 runs (20 atoms): 6 s (32 k-points) and 9 s (64 k-points) on 4 vCPUs (AMD EPYC).", "Together these used 9.0 vCPU-hours.", "Its runs, timed or not, include those on the perfect crystal, but not any shared ones behind its element's energy."]}}